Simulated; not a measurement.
{"material": "amorphous SiO₂/largely crystalline HfO₂ with an oxide layer of 75% In and 25% V", "family": "dipole layers between amorphous silica and largely crystalline hafnia", "design": {"dopant": "In", "codopant": "V", "share": 25}, "added_cations_1e14_per_cm2": {"In": 5.44, "V": 1.81}, "method": "Learned potentials made this structure. NEP89 quenched the two films, and PET-MAD relaxed them, and then, with every mass set to 25 u, melted the middle of the stack at 5000 K, held it at 3200 K for 4.5 ps, cooled it to 1400 K in 9 ps and then to 100 K, and relaxed it. r²SCAN at 500 eV (PAW, Γ point, dipole correction) then relaxed it for up to 12 steps, towards 0.12 eV/Å. Atoms tagged 0 stayed where the potentials put them, and those tagged 2 moved as one body. The undoped stacks' and crystalline oxides' values were calculated beforehand in the DFT code, with the same PAW files. A threshold shift is the vacuum step of a blank, which is the same stack with a layer of HfO₂, less this stack's.", "check_against_measurements": "This method missed its check: for six elements, differences between mean shifts were 0.32 V off, where 0.25 was allowed and predicting no change gives 0.44. That supports a large change's direction, and not its size. The other quantities are unchecked. No measured shift was compared for In. No measured shift was compared for V.", "limits": "There is no silicon channel, gate metal or fixed charge, and the layer was put at the interface by hand. The potentials have no explicit long-range electrostatics. PET-MAD's energies favour large dipoles more than r²SCAN's do, so it probably exaggerates differences between layers. The slab's free faces can set its gap. The melt's height is fixed by an assumed volume for each oxide, which the added thickness mostly repeats.", "note": "This is one small glass. Its step scatters from glass to glass by 0.6 to 1.2 V, depending on the layer, so only the mean of many is a prediction. A state's shares are as the DFT code divides it among the atoms, and another division would give other shares.", "zero_of_the_shifts": "The blank only adds HfO₂ to HfO₂, which should shift nothing, yet its vacuum step lies 0.26 ± 0.05 V from that of the stack with no layer, for an unknown cause. So the zero of these shifts is unsure by about that much, and those from the blank were mostly more negative than the measured ones. This layer's mean shift is negative from the blank and positive from the stack with no layer, so the calculation doesn't show which way it moves a threshold.", "threshold_shift_of_all_cells_V": {"mean": -0.093, "standard_error": 0.066, "cells": 123, "mean_from_the_stack_with_no_layer": 0.174}, "r2SCAN": {"vacuum_step_hafnia_less_silica_eV": -1.83, "slab_gap_eV": 2.213, "highest_filled_state_shares": {"Si": 0.02, "O": 0.96, "Hf": 0.02, "In": 0.0, "V": 0.0}, "lowest_empty_state_shares": {"Si": 0.01, "O": 0.28, "Hf": 0.01, "In": 0.02, "V": 0.68}, "threshold_shift_V": -0.082, "largest_force_left_eV_per_angstrom": 0.095, "dopants": {"In": {"effective_coordination_number": 4.37, "oxygen_bond_angstrom": 2.102, "share_of_its_oxygens_on_Si": 0.5, "share_of_its_oxygens_on_Hf": 0.42}, "V": {"effective_coordination_number": 4.09, "oxygen_bond_angstrom": 1.746, "share_of_its_oxygens_on_Si": 0.2, "share_of_its_oxygens_on_Hf": 0.4}}, "Si_O_Si_bridges": 41, "oxygens_on_one_Si": 14, "O_O_bonds": 0}, "structure_from_the_learned_potentials": {"cell_angstrom": [10.5, 10.5, 29.0], "elements": "Si Si O O O O Si Si O Si Si Si O O Si O O O O O Si Si Si O Si Si O O Si Si O Si O O O O O Si Si O O O O O O O O O O O Si O Si O O O Si O O O Si O O O O O O O O Si Si O O O O O O O O Hf Hf O Hf Hf O O Hf O O Hf Hf O O O Hf O O O O O O O Hf O O Hf Hf Hf Hf O O Hf Hf O O O Hf Hf O O O O O O Hf O O Hf Hf O O O O Hf O O Hf O O O Hf O Hf O O In O In O O O O In O In O O O O In V V O O In O", "tags": "0101000101110111110101010110000011101111000110111011010110100001100110101222221122222221122112121212111111122221122122211121221212122111112211111111111111111111111111", "positions_angstrom": [[0.085, 1.847, 6.171], [0.916, 8.048, 9.237], [5.733, 1.923, 8.834], [1.054, 2.528, 11.881], [9.48, 2.924, 5.54], [9.494, 8.159, 6.111], [8.336, 3.964, 6.167], [2.861, 8.386, 14.488], [6.788, 7.422, 5.882], [2.444, 2.472, 12.701], [6.936, 1.435, 9.77], [4.065, 0.718, 14.312], [6.843, 3.628, 5.592], [2.993, 5.436, 11.256], [6.121, 8.821, 10.494], [2.307, 3.582, 13.908], [7.589, 8.031, 10.461], [2.443, 8.723, 12.986], [8.656, 5.58, 6.063], [0.767, 6.749, 12.672], [0.212, 9.227, 6.462], [9.961, 2.908, 11.756], [4.4, 2.756, 8.439], [9.657, 4.214, 12.77], [8.275, 7.118, 6.543], [8.472, 6.901, 9.675], [5.493, 0.954, 13.687], [4.267, 8.167, 5.1], [3.259, 9.254, 5.85], [3.869, 7.798, 8.218], [1.657, 8.867, 5.739], [5.261, 3.991, 5.854], [9.062, 1.68, 12.277], [4.99, 8.228, 9.422], [6.253, 7.209, 15.189], [4.216, 2.88, 5.228], [2.599, 9.512, 20.157], [9.58, 9.401, 14.476], [8.416, 5.124, 13.401], [5.42, 4.738, 10.612], [1.594, 2.156, 5.622], [10.28, 0.24, 5.975], [2.362, 7.375, 8.646], [5.624, 8.606, 12.014], [3.911, 9.61, 14.939], [8.092, 7.309, 8.164], [8.348, 1.426, 8.995], [2.819, 1.007, 13.287], [7.05, 2.724, 10.815], [3.715, 9.208, 7.421], [6.93, 4.359, 11.009], [1.165, 8.682, 10.719], [5.203, 6.975, 5.779], [7.934, 5.421, 10.218], [8.313, 3.641, 7.748], [10.356, 9.155, 13.061], [0.998, 8.294, 12.304], [0.012, 2.103, 7.773], [10.129, 7.03, 9.58], [4.516, 6.73, 7.219], [3.172, 1.799, 5.899], [5.078, 5.465, 5.154], [3.427, 1.845, 7.51], [3.441, 3.443, 9.504], [9.786, 3.27, 10.132], [3.462, 0.288, 5.343], [4.916, 3.97, 7.466], [8.035, 9.732, 13.98], [6.526, 10.452, 10.334], [9.313, 2.744, 8.641], [3.903, 4.208, 10.844], [0.502, 9.185, 8.081], [8.879, 1.831, 17.565], [4.347, 4.325, 22.087], [1.87, 2.57, 23.845], [4.679, 6.075, 23.899], [9.929, 2.568, 23.9], [1.87, 6.072, 23.846], [0.209, 0.021, 18.663], [9.58, 6.249, 18.483], [3.236, 9.572, 22.372], [7.119, 9.574, 23.844], [5.824, 7.821, 23.474], [0.573, 4.317, 23.474], [4.347, 0.823, 22.088], [1.819, 7.823, 21.886], [0.572, 7.819, 23.473], [5.635, 3.019, 19.717], [8.418, 9.552, 20.228], [0.575, 0.818, 23.475], [8.487, 9.571, 22.372], [6.21, 10.498, 16.423], [3.165, 6.376, 20.336], [9.599, 0.82, 22.087], [0.452, 9.478, 16.856], [7.069, 7.818, 21.886], [1.691, 8.362, 15.625], [1.87, 9.57, 23.845], [7.879, 1.988, 15.345], [7.121, 6.074, 23.846], [2.757, 4.437, 16.205], [5.967, 6.142, 19.938], [7.158, 4.397, 19.752], [8.296, 2.702, 20.291], [7.147, 0.71, 18.709], [1.746, 7.693, 19.737], [1.592, 3.956, 19.844], [3.236, 6.074, 22.372], [5.822, 0.821, 23.474], [4.678, 9.571, 23.899], [7.117, 2.57, 23.844], [4.386, 6.267, 18.687], [6.926, 8.052, 19.727], [9.93, 6.069, 23.897], [1.819, 4.322, 21.889], [8.188, 4.904, 15.076], [8.486, 2.568, 22.373], [8.486, 6.069, 22.372], [4.676, 2.575, 23.9], [5.593, 9.428, 20.291], [2.748, 7.258, 17.963], [9.592, 8.303, 15.685], [9.597, 4.317, 22.088], [0.455, 2.337, 19.67], [3.236, 2.574, 22.372], [7.069, 0.821, 21.888], [3.184, 4.542, 18.678], [5.821, 4.323, 23.475], [9.128, 1.033, 19.399], [7.066, 4.323, 21.889], [0.649, 5.765, 19.722], [1.819, 0.824, 21.887], [9.597, 7.82, 22.085], [7.001, 6.09, 16.504], [8.208, 4.652, 17.944], [0.219, 7.923, 18.311], [5.805, 0.824, 20.127], [0.601, 2.731, 15.676], [4.348, 7.823, 22.085], [9.929, 9.569, 23.899], [2.054, 0.785, 19.235], [7.873, 7.301, 17.922], [4.312, 2.951, 18.198], [4.299, 0.877, 18.696], [8.454, 6.055, 20.233], [2.301, 5.544, 13.124], [3.654, 1.717, 15.568], [7.485, 1.198, 13.432], [3.775, 2.99, 11.927], [5.497, 5.102, 17.434], [3.042, 2.482, 20.232], [5.969, 2.576, 17.048], [9.289, 3.524, 16.339], [8.455, 6.686, 13.121], [4.386, 9.653, 17.279], [10.307, 0.107, 15.331], [2.358, 10.109, 17.479], [2.319, 2.342, 17.675], [0.037, 5.336, 16.905], [1.775, 6.331, 16.362], [7.101, 1.368, 16.821], [2.231, 2.876, 15.917], [3.21, 6.766, 14.637], [7.104, 4.496, 12.628], [6.921, 8.002, 13.43], [5.35, 8.014, 18.122]]}, "structure_after_r2SCAN": {"cell_angstrom": [10.5, 10.5, 29.0], "elements": "Si Si O O O O Si Si O Si Si Si O O Si O O O O O Si Si Si O Si Si O O Si Si O Si O O O O O Si Si O O O O O O O O O O O Si O Si O O O Si O O O Si O O O O O O O O Si Si O O O O O O O O Hf Hf O Hf Hf O O Hf O O Hf Hf O O O Hf O O O O O O O Hf O O Hf Hf Hf Hf O O Hf Hf O O O Hf Hf O O O O O O Hf O O Hf Hf O O O O Hf O O Hf O O O Hf O Hf O O In O In O O O O In O In O O O O In V V O O In O", "tags": "0101000101110111110101010110000011101111000110111011010110100001100110101222221122222221122112121212111111122221122122211121221212122111112211111111111111111111111111", "positions_angstrom": [[0.085, 1.847, 6.171], [0.956, 8.087, 9.222], [5.733, 1.923, 8.834], [1.364, 2.847, 11.614], [9.48, 2.924, 5.54], [9.494, 8.159, 6.111], [8.336, 3.964, 6.167], [3.219, 8.802, 14.254], [6.788, 7.422, 5.882], [2.685, 2.782, 12.522], [6.938, 1.449, 9.77], [4.371, 1.069, 13.996], [6.843, 3.628, 5.592], [3.293, 5.711, 11.089], [6.117, 8.843, 10.443], [2.502, 3.922, 13.69], [7.593, 8.063, 10.429], [2.684, 9.087, 12.78], [8.656, 5.58, 6.063], [1.081, 7.027, 12.747], [0.212, 9.227, 6.462], [10.258, 3.158, 11.608], [4.4, 2.756, 8.439], [9.978, 4.506, 12.558], [8.275, 7.118, 6.543], [8.53, 6.951, 9.668], [5.762, 1.275, 13.288], [4.267, 8.167, 5.1], [3.259, 9.254, 5.85], [3.869, 7.798, 8.218], [1.657, 8.867, 5.739], [5.261, 3.991, 5.854], [9.45, 1.928, 12.219], [4.988, 8.226, 9.408], [6.658, 7.608, 14.996], [4.216, 2.88, 5.228], [3.083, 10.236, 19.876], [9.837, 9.819, 14.32], [8.733, 5.399, 13.169], [5.663, 4.843, 10.466], [1.594, 2.156, 5.622], [10.28, 0.24, 5.975], [2.362, 7.375, 8.646], [5.657, 8.665, 11.98], [4.28, 10.013, 14.668], [8.092, 7.309, 8.164], [8.37, 1.447, 9.043], [3.037, 1.302, 13.073], [7.114, 2.72, 10.868], [3.715, 9.208, 7.421], [7.115, 4.397, 10.974], [1.282, 8.802, 10.634], [5.203, 6.975, 5.779], [8.112, 5.439, 10.181], [8.313, 3.641, 7.748], [10.57, 9.429, 12.924], [1.222, 8.547, 12.237], [0.012, 2.103, 7.773], [10.171, 7.109, 9.607], [4.516, 6.73, 7.219], [3.172, 1.799, 5.899], [5.078, 5.465, 5.154], [3.427, 1.845, 7.51], [3.518, 3.541, 9.505], [9.881, 3.403, 10.019], [3.462, 0.288, 5.343], [4.916, 3.97, 7.466], [8.289, 10.108, 13.802], [6.542, 10.457, 10.274], [9.313, 2.744, 8.641], [4.128, 4.416, 10.715], [0.502, 9.185, 8.081], [9.27, 2.469, 17.249], [4.857, 5.065, 21.803], [2.381, 3.31, 23.56], [5.19, 6.815, 23.614], [10.439, 3.308, 23.615], [2.381, 6.812, 23.561], [0.668, 0.746, 18.338], [10.092, 6.918, 18.242], [3.747, 10.312, 22.087], [7.63, 10.314, 23.559], [6.335, 8.561, 23.189], [1.083, 5.057, 23.19], [4.857, 1.563, 21.804], [2.329, 8.563, 21.602], [1.082, 8.559, 23.189], [6.123, 3.705, 19.502], [8.919, 10.289, 19.942], [1.085, 1.558, 23.19], [8.998, 10.311, 22.087], [6.592, 11.096, 16.161], [3.662, 7.084, 20.068], [10.109, 1.56, 21.802], [0.901, 10.061, 16.59], [7.58, 8.558, 21.602], [2.086, 8.81, 15.428], [2.381, 10.31, 23.56], [8.23, 2.522, 15.038], [7.631, 6.814, 23.562], [3.392, 4.89, 15.819], [6.452, 6.884, 19.761], [7.62, 5.108, 19.466], [8.793, 3.428, 19.994], [7.591, 1.372, 18.42], [2.244, 8.419, 19.46], [2.059, 4.694, 19.565], [3.746, 6.814, 22.088], [6.332, 1.561, 23.19], [5.189, 10.311, 23.614], [7.627, 3.31, 23.559], [4.905, 6.977, 18.485], [7.417, 8.761, 19.46], [10.44, 6.809, 23.612], [2.33, 5.062, 21.604], [8.673, 5.38, 14.866], [8.996, 3.308, 22.088], [8.997, 6.809, 22.087], [5.187, 3.315, 23.616], [6.09, 10.126, 20.063], [3.267, 7.966, 17.706], [9.918, 8.78, 15.573], [10.107, 5.057, 21.804], [0.938, 3.073, 19.338], [3.747, 3.314, 22.087], [7.579, 1.561, 21.603], [3.585, 5.303, 18.312], [6.332, 5.063, 23.191], [9.581, 1.734, 19.092], [7.577, 5.063, 21.604], [1.139, 6.518, 19.523], [2.33, 1.564, 21.602], [10.108, 8.56, 21.8], [7.538, 6.614, 16.303], [8.768, 5.286, 17.703], [0.674, 8.623, 18.112], [6.279, 1.514, 19.852], [1.087, 3.152, 15.601], [4.858, 8.563, 21.801], [10.439, 10.309, 23.614], [2.514, 1.497, 18.938], [8.327, 7.903, 17.683], [4.801, 3.699, 17.986], [4.757, 1.566, 18.472], [8.953, 6.752, 19.962], [2.714, 5.897, 12.989], [4.042, 2.117, 15.229], [7.74, 1.611, 13.199], [4.086, 3.291, 11.882], [6.089, 5.669, 17.422], [3.521, 3.259, 19.941], [6.336, 3.19, 16.736], [9.829, 4.104, 16.116], [8.656, 6.92, 12.733], [4.81, 10.317, 17.053], [10.615, 0.566, 15.055], [2.794, 10.754, 17.2], [2.904, 2.963, 17.417], [0.631, 5.869, 16.788], [2.4, 6.768, 16.213], [7.487, 1.98, 16.519], [2.741, 3.338, 15.651], [3.65, 7.211, 14.414], [7.408, 4.569, 12.58], [7.255, 8.349, 13.183], [5.829, 8.707, 17.915]]}, "run_times": ["melt and quench of 2 cells with the learned potential PET-MAD, 64 runs (166 atoms): 2,128 to 5,548 s each on 4 vCPUs (AMD EPYC, Intel Xeon).", "r²SCAN relaxation, 127 runs (166 atoms): 118 to 1,987 s each on 16 vCPUs (AMD EPYC, Intel Xeon).", "HSE06 single point, 4 runs (166 atoms): 522 to 996 s each on 16 vCPUs (AMD EPYC, Intel Xeon)."]}